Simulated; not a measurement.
{"formula": "MoN", "space_group": "P6_3/mmc", "property": "dilute substitutional solute", "of": {"solute": "In"}, "method": {"name": "r²SCAN supercell, relaxed in a fixed cell and corrected for its strain", "program": "dft", "known_error": "In pure non-magnetic metals, plain r²SCAN missed 22 measured heats of solution by 0.13 eV on average and up to 0.5, 32 changes of volume by 0.6 Å³ and up to 3.8, with transition metals' the worst, and 18 bindings with a vacancy by 0.07 eV and up to 0.2, and all three heats at saturation were 0.3 to 0.7 eV too high; no compound was checked."}, "notes": ["One atom of In took the place of one of Mo or N in a supercell of 96 atoms that repeats every 9.9 Å, and the atoms were relaxed in the fixed cell. Each of three unlike sites was calculated.", "No site between the atoms was calculated. Each relaxation kept its starting symmetry, so a lower form with less would have been missed. Zero-point motion and the entropy of vibrations are left out.", "An element's sites are numbered in the order in which the structure lists them."], "caution": "Some of these results are doubtful; see the notes after them.", "structure": {"cell": {"a": 2.846, "c": 11.392}, "sites": [["Mo", "2a", 0, 0, 0], ["Mo", "2b", 0, 0, 0.25], ["N", "4f", "1/3", "2/3", 0.1302]], "relaxed_in": "r²SCAN", "starting_structure": "a calculated one from the Materials Project"}, "values": {"replaces": "Mo", "site": ["Mo", "2a", 0, 0, 0], "heat_of_solution_from_its_element_eV": 2.87, "chemical_potential_of_the_replaced_atom_for_that_heat_from_its_element_eV": 0.0, "heat_of_solution_at_saturation_eV": 2.95, "change_of_volume_Å3_per_solute_atom": 6.3}, "ground_state": {"method": "r²SCAN", "program": "dft", "energy_above_hull_meV_per_atom": 47, "magnetic_order": "none"}, "notes_on_the_results": {"notes": ["Its heat of solution on Mo1 is 2.87 eV, counted from tetragonal In (space group I4/mmm). That is for the growth of the host that favours the solute most, with a chemical potential, counted from the element at 0 K, of 0.00 eV for Mo, in equilibrium with solid Mo₅N₆ (structure by analogy). It would be 3.40 eV on Mo2 and 7.79 eV on N, in the growth that favours each. At saturation the heat on Mo1 is 2.95 eV, with chemical potentials, counted from the elements at 0 K, of −0.07 eV for In and 0.00 eV for Mo, in equilibrium with solid Mo₅N₆ (structure by analogy) and solid MoIn₄ from Alexandria. The higher that is, the less dissolves. The host lies 47 meV per atom above its competing phases, which set the chemical potentials. Its own atoms' are on average that much higher, and one element's may be several times that, which would shift the heats.", "Relaxing moves the nearest atoms: 6 N by 0.10 Å outwards on average. By the cell's stress and the host's bulk modulus, each atom of In would swell the crystal by 6.3 Å³, or 63% of a mean atom's volume. For the fixed cell's strain, 0.03 eV has been taken off its energy there. For so large a misfit, larger cells changed the heats by up to 0.2 eV in our tests. No moment was put on the solute.", "The remaining notes are on the crystal's structure and ground state.", "Another structure of this formula, a measured one (COD 1532798) in space group P6_3mc, lies 14 meV per atom below the crystal."]}, "run_times": {"this_property": ["Choice of a supercell: 2 s on 16 vCPUs (Intel Xeon).", "r²SCAN single point, 3 runs (8 atoms, 2,160 k-points): 9 to 11 s each on 4 vCPUs (AMD EPYC), summing to 30 s.", "r²SCAN single point, 6 runs (96 atoms): from 50 s (3×3×3 k-mesh, spin-polarised) to 2.5 min (180 k-points) on 16 vCPUs (AMD EPYC), summing to 9.6 min.", "r²SCAN relaxation in a fixed cell, 6 runs (96 atoms, 3×3×3 k-mesh): from 40 s (4 steps) to 1.7 min (9 steps) on 16 vCPUs (AMD EPYC), summing to 6.7 min.", "Together these used 4.4 vCPU-hours.", "Its runs, timed or not, include those on the perfect crystal, but not any shared ones behind its elements' energies and its competing phases."]}}